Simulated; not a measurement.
{"formula": "LiBaCuF6", "space_group": "P312", "property": "magnetic ordering temperature, exchange couplings and magnons", "method": {"name": "r²SCAN fit to collinear orders' energies, with a classical Monte Carlo", "program": "The DFT code and UppASD 6.0.2", "known_error": "Our tests had too few crystals with such spins to give its error."}, "notes": ["These values belong to the calculated collinear order, which may well not be the real one, and another order would have others.", "The couplings are from the energies of collinear orders, with the relaxed crystal held. 16 runs were made, in cells of up to 36 atoms. The k-meshes have 18 to 48 points.", "The Curie–Weiss temperature is much rougher than an ordering temperature, and can have the wrong sign where couplings compete.", "With the same couplings, quantum spins S would have mean-field and Curie–Weiss temperatures (S + 1)/S times as large as these classical ones.", "The remaining notes are on the crystal's structure and ground state.", "r²SCAN can choose the wrong magnetic order, or give one to a crystal that really has none."], "caution": "Some of these results are doubtful; see the notes after them.", "values": {"neel_temperature_K": null}, "structure": {"cell": {"a": 5.191, "c": 5.552}, "sites": [["Li", "1a", 0, 0, 0], ["Ba", "1d", "1/3", "2/3", 0.5], ["Cu", "1e", "2/3", "1/3", 0], ["F", "6l", 0.3519, 0.0559, 0.1965]], "relaxed_in": "r²SCAN", "starting_structure": "a calculated one from the Alexandria database"}, "ground_state": {"method": "r²SCAN", "program": "dft", "energy_above_hull_meV_per_atom": 21, "magnetic_order": "antiferromagnetic"}, "notes_on_the_results": {"notes": ["This fit gave KCuF₃ five times its measured temperature, so with spins on Cu none of the figures below is given as a value.", "They are fitted to E = −Σ J e·e over pairs of unit vectors, so a positive J favours parallel spins. There are 5 couplings, out to 9.0 Å, which take in those of longer bonds. Of the couplings, 1 is too small to tell from none, and taken as none. The fit misses the energies by 0.00 meV per spin, where those energies span 0.70 meV per spin. The spins are Cu 2.0 μB, by the orders' net moments. One of the orders lies 0.06 meV per spin below the calculated order.", "The chief couplings in meV, each with the first atom's number of such neighbours and how their spins lie: Cu–Cu −0.12 (6 at 5.19 Å, 67% opposed), −0.01 (2 at 5.55 Å, parallel), −0.04 (6 at 7.60 Å, 67% opposed), 0.00 (6 at 7.60 Å, 67% opposed).", "All of one atom's couplings add up to: Cu +0.30 meV. In such a sum each counts as positive where it favours this order. In the model, parallel spins lie 0.64 meV per spin above this order, with the structure held.", "Cooled in UppASD, the model ends in a spiral or canted state, 0.15 meV per spin below this order. That gain is 50.6% of the cooled state's energy. In that state the Cu–Cu pairs at 5.19 Å that are parallel in this order have a mean cosine of −0.50, and the Cu–Cu pairs at 5.19 Å that are opposed in this order have a mean cosine of −0.50.", "In a classical Monte Carlo (UppASD) the cooled state orders at 1.5 K, against 2.3 K in mean field. That state isn't the collinear order that was calculated. The Curie–Weiss temperature is −3.8 K for these classical spins.", "The remaining notes are on the crystal's structure and ground state.", "Without a U, the gap in r²SCAN of a compound with moments on an open d shell can be several times too narrow."]}, "run_times": {"this_property": ["r²SCAN single point, 6 runs (18 atoms, spin-polarised): from 9 s (48 k-points) to 15 s (36 k-points) on 4 vCPUs (AMD EPYC), summing to 75 s.", "r²SCAN single point, 10 runs (36 atoms, spin-polarised): from 9 s to 25 s (both of those: 18 k-points) on 16 vCPUs, summing to 2.7 min.", "UppASD, classical Heisenberg Monte Carlo temperature scan with the model's ground state (2 spins and 20 couplings per cell, supercells of some thousands of spins): 29 s on 16 vCPUs (Intel Xeon).", "Together these used 56 vCPU-minutes."]}}